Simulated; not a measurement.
{"formula": "LaPt2Ga5", "space_group": "Immm", "property": "relaxed structure and formation energy", "method": {"name": "r²SCAN", "program": "our DFT code", "known_error": "On alloys and other crystals with few anions or none in our tests, it missed measured formation enthalpies by 0.05 eV per atom and volumes by 1.5% on average. Its competing phases and elements may have used one too. Put on one zero, their energies agreed within 0.13 meV per atom in nine of ten, but about one magnetic run in fifty ended in another state."}, "notes": ["A learned potential took the relaxation's first steps, and DFT finished it. No distortion of lower symmetry was looked for, except any that an order of spins or orbitals brings, so the crystal may be unstable against one.", "The values with spin–orbit coupling rest on a further run, with no atom moved. All the others leave it out. In our tests on six compounds, our DFT code and VASP differed by 0.01 eV per atom on average in the coupling's effect on the formation energy.", "The hull is built from a list of measured and predicted phases of these elements, in the same method. Most of those were relaxed by a learned potential and then loosely by DFT, which in a few left the potential's cell as it was.", "In our tests the cohesive energies of 22 transition metals missed by 0.4 eV per atom on average, and a compound carries its elements' errors in proportion.", "The states at the Fermi level are averaged over about 0.1 eV.", "A label such as Ga1 counts that element's sites, in the structure's order.", "The formation energy is relative to double hcp La, fcc Pt and α-Ga.", "Our list of phases has no other structure of this formula, so none was compared."], "values": {"formation_energy_eV_per_atom": -0.766, "energy_above_hull_meV_per_atom": 47, "cohesive_energy_eV_per_atom": 4.45, "band_gap_eV": 0.0, "states_at_fermi_level_per_eV_per_atom": 0.28, "unenhanced_sommerfeld_coefficient_mJ_per_K2_per_mol_of_atoms": 0.65, "density_g_per_cm3": 9.78, "volume_Å3_per_atom": 18.63, "magnetic_order": "none", "formation_energy_with_spin_orbit_eV_per_atom": -0.756, "band_gap_with_spin_orbit_eV": 0.0, "states_at_fermi_level_with_spin_orbit_per_eV_per_atom": 0.28, "dimensions_of_bonding": 3, "is_polar": false, "nearest_neighbours_Å": {"Pt–Ga": 2.39, "La–Pt": 3.32}, "neighbours": {"La": "4 Pt at 3.32 Å and 14 Ga (8 at 3.37, 2 at 3.59 and 4 at 3.79 Å)", "Pt": "7 Ga (1 at 2.39, 2 at 2.49 and 4 at 2.67 Å) and 2 La at 3.32 Å", "Ga1": "2 Pt at 2.39 Å (180° apart), 8 Ga at 2.88 Å and 2 La at 3.59 Å [cuboctahedron]", "Ga2": "3 Pt (1 at 2.49 and 2 at 2.67 Å), 6 Ga at 2.75 to 3.06 Å and 3 La (2 at 3.37 and 1 at 3.79 Å)"}, "lowest_mixture_of_other_formulas": [{"formula": "LaPtGa3", "space_group": "Cmcm", "share_of_atoms": 0.625, "formation_energy_eV_per_atom": -0.922, "structure_is_by_analogy": true}, {"formula": "PtGa2", "space_group": "Fm-3m", "share_of_atoms": 0.375, "formation_energy_eV_per_atom": -0.63, "structure_is_from": "the Materials Project"}], "energy_above_that_mixture_meV_per_atom": 47}, "structure": {"cell": {"a": 4.159, "b": 7.187, "c": 9.969}, "sites": [["La", "2a", 0, 0, 0], ["Pt", "4j", 0.5, 0, 0.2598], ["Ga", "2d", 0.5, 0, 0.5], ["Ga", "8l", 0, 0.1914, 0.3546]], "relaxed_in": "r²SCAN", "before_relaxation": {"source": "a calculated one, made by putting other elements into a structure from the Materials Project or the Crystallography Open Database and relaxing it with the learned potential PET-OMat", "space_group": "Immm", "cell": {"a": 4.166, "b": 7.305, "c": 10.056}, "sites": [["La", "2a", 0, 0, 0], ["Pt", "4j", 0.5, 0, 0.2586], ["Ga", "2d", 0.5, 0, 0.5], ["Ga", "8l", 0, 0.1936, 0.3559]]}}, "notes_on_the_results": {"notes": ["No lower state came from starting with parallel spins."]}, "run_times": {"relaxation_and_ground_state": ["The learned potential PET-MAD, first guess at the structure, which DFT may not use (8 atoms): 12 s on 4 vCPUs (Intel Xeon).", "Our DFT code, r²SCAN single point, 5 runs (8 atoms): from 10 s (288 k-points, light settings) to 22 s (576 k-points) on 4 vCPUs (AMD EPYC), summing to 78 s.", "Our DFT code, r²SCAN relaxation, 2 runs (8 atoms): 9 s (288 k-points, 5 steps) and 16 s (576 k-points, 4 steps) on 16 vCPUs (AMD EPYC).", "Our DFT code, r²SCAN single point with band energies (8 atoms, 288 k-points, bands at 244 k-points): 10 s on 16 vCPUs (AMD EPYC).", "Our DFT code, r²SCAN single point with density of states (8 atoms, 135 k-points, 1,080-point k-mesh for the density of states): 22 s on 4 vCPUs (AMD EPYC).", "Our DFT code, r²SCAN+SOC single point with density of states (8 atoms, 135 k-points, 1,080-point k-mesh for the density of states): 37 s on 16 vCPUs (AMD EPYC).", "Together these used 27 vCPU-minutes."]}}